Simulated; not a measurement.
{"formula": "SrCa3Te4", "space_group": "Cmmm", "property": "surface energy and band edges", "of": {"face": "(2 0 1)", "termination": "SrCa3Te4, with SrCa3Te4 at 3.21 Å beneath it as cut"}, "method": {"name": "r²SCAN+rVV10 on a slab, with HSE06 for the band edges that are marked so", "program": "dft", "known_error": "In our tests on ten faces, ionisation energies were on average 0.4 eV off in HSE06 and 0.8 in r²SCAN, and up to 1.1 and 1.7 too low (MgO), and seven faces' affinities 0.3 and 0.4 eV off on average, and up to 0.9 and 1.2; the surface energy is untested."}, "notes": ["The cut breaks 7.3 Ca–Te (3.16 to 3.22 Å) and 2.4 Sr–Te (3.27 Å) bonds per nm², for the two new faces together.", "The slab is bare and stoichiometric. A learned potential (PET-OMat) chose its cut and starting positions, from which r²SCAN+rVV10 relaxed it, with its middle held. A reconstruction may have been missed.", "The remaining notes are on the crystal's structure and ground state.", "The gap in r²SCAN+rVV10 is typically 20 to 30% too narrow, by our tests.", "With spin–orbit coupling a gap in r²SCAN+rVV10 is usually too narrow, so it needn't be nearer the real one than the gap without."], "structure": {"cell": {"a": 9.095, "b": 12.858, "c": 4.545}, "sites": [["Sr", "2a", 0, 0, 0], ["Ca", "2b", 0.5, 0, 0], ["Ca", "4f", 0.25, 0.25, 0.5], ["Te", "4h", 0.2586, 0, 0.5], ["Te", "4i", 0, 0.2543, 0]], "relaxed_in": "r²SCAN+rVV10", "starting_structure": "a calculated one from the Alexandria database", "slab": {"atoms": 48, "thickness_A": 19.3, "surface_cell": {"a": 9.09, "b": 9.09, "gamma": 90.0}}}, "values": {"surface_energy_J_per_m2": 0.45, "ionisation_energy_eV": 4.7, "electron_affinity_eV": 2.78, "ionisation_energy_hse06_eV": 4.88, "electron_affinity_hse06_eV": 2.57, "gap_at_face_eV": 1.92, "tensile_surface_stress_averaged_over_directions_N_per_m": 0.7, "outer_atoms_move_out_from_slab_middle_A": {"Te": {"least": 0.01, "greatest": 0.13}, "Sr": 0.01, "Ca": -0.14}}, "ground_state": {"method": "r²SCAN+rVV10", "program": "dft", "energy_above_hull_meV_per_atom": 9, "magnetic_order": "none"}, "notes_on_the_results": {"notes": ["The values leave out spin–orbit coupling, which takes the crystal's gap from 1.92 to 1.65 eV, and can move both band edges."]}, "run_times": {"this_property": ["The learned potential PET-OMat, first guess at the structure, which DFT may not use (8 atoms): 10 s on 4 vCPUs (AMD EPYC).", "The learned potential PET-OMat, screening and relaxations of candidate slabs, 3 runs (at most 128 atoms): from 22 s (1 face) to 2.2 min (13 faces) on 16 vCPUs, summing to 3.0 min.", "r²SCAN+rVV10 relaxation in a fixed cell, 6 runs (cell with vacuum): from 13 s (16 atoms, 8 k-points, 4 steps) to 69 s (48 atoms, 6 k-points, 5 steps) on 16 vCPUs (AMD EPYC), summing to 3.2 min.", "r²SCAN+rVV10 single point, 5 runs (cell with vacuum): from 17 s (32 atoms, 9 k-points) to 40 s (48 atoms, 6 k-points) on 16 vCPUs (AMD EPYC), summing to 2.4 min.", "r²SCAN+rVV10 single point, 9 runs: from 10 s (8 atoms, 72 k-points) to 56 s (24 atoms, 15 k-points, cell with vacuum) on 4 vCPUs (AMD EPYC), summing to 4.0 min.", "r²SCAN+rVV10 single point with band energies, 3 runs (cell with vacuum): from 36 s (24 atoms, 15 k-points, bands at 18 k-points) to 1.8 min (48 atoms, 6 k-points, bands at 17 k-points) on 16 vCPUs (AMD EPYC), summing to 3.5 min.", "r²SCAN+rVV10 single point with band energies (8 atoms, 45 k-points, bands at 1 k-point): 7 s on 4 vCPUs (AMD EPYC).", "HSE06 single point with band energies (8 atoms, 45 k-points, bands at 1 k-point): 33 s on 16 vCPUs (AMD EPYC).", "HSE06 single point, 3 runs (cell with vacuum): from 40 s (16 atoms, 6 k-points) to 75 s (32 atoms, 4 k-points) on 16 vCPUs (AMD EPYC), summing to 2.6 min.", "Together these used 4.3 vCPU-hours.", "These runs were for 3 cuts of its faces together."]}}